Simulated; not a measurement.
{"material": "rock-salt CaO with 2 Zn for Ca in 16 formula units, with its cations in a quasi-random order, stress-free", "wanted": "its energy against competing phases", "series": ["rock-salt MO with 2 Zn for M in 16 formula units, with its cations in a quasi-random order, stress-free: M changes", "rock-salt CaO with 2 M for Ca in 16 formula units, with its cations in a quasi-random order, stress-free: M changes", "rock-salt CaO with n times 1 Zn for Ca, with its cations in a quasi-random order, stress-free: the share changes"], "method": "Plane-wave PAW DFT in VASP 6.6.1 (a patched build, r10), at 0 K and without spin, in a neutral periodic cell, Ca₁₄Zn₂O₁₆. It has a cutoff of 600 eV, mostly the GW potentials, a correction for Pulay stress, and 16 k-points, moved a quarter of a step off Γ. Its cations' order is the one in that cell whose pair correlations are nearest to a random alloy's. The learned potential PET-MAD searched for distortions from 34 shaken starts, and PBEsol relaxed its lowest minimum. Each functional relaxed the atoms and the lattice itself, and went on downhill wherever a vibration at Γ was unstable, alone or with a strain, whose stiffness was taken from the learned potential. So only distortions with this cell's period were tried. Each other phase has its own search and relaxations, in a cell and on a k-mesh of its own. The wurtzite cell had no test of its vibrations in DFT. The wurtzite's search gave more than one form that PBEsol put within 20 meV per formula unit of its lowest, or within 5 meV for each 1% less volume, so r²SCAN+rVV10 and the LDA relaxed each of them. HSE06's energies are for the r²SCAN+rVV10 structures, as PBEsol's on a fine k-mesh plus the hybrid's change from it on a coarse one.", "definitions": "A formula unit is that of the undoped host, CaO, with its share of any added or missing atoms. Energies have no zero-point or thermal part, and no surfaces. A cell's framework is the bonds of the cations on Ca's sites, up to 1.3 times each one's mean length. The cell counts as its phase while it keeps most of the ideal framework's bonds, gains few others, and keeps roughly its shape, so it may be tilted, distorted, or rebuilt around a dopant. Coordinations are Hoppe's effective ones. Wurtzite includes its flattened form, in which each atom has five bonds. Other compounds of these elements, which weren't tried, may lie lower.", "known_errors": ["Against measurements, where the first method is judged by marks that were set beforehand.", "Whether (Be,Mg)O films grow as rock salt or as wurtzite, in r²SCAN+rVV10, PBEsol, the LDA and HSE06: it's right in 2, 2, 2 and 2 of 2 (mark 100%). That passes.", "No energy of splitting has a check against measurements.", "In four cases, finer k-meshes moved these energies by up to 1.5 meV per formula unit (6% of that difference), and HSE06's by up to 4 meV (1% of that one).", "A doped cell is one arrangement, and not an average over them. So the arrangement, and the cell's shape, can decide the sign of a change, and of a trend with the share.", "The learned potential slightly favours polar forms. Of the first 135 cells that were searched again from another seed, two ended lower, by 1 and 4 meV per formula unit. "], "a_formula_unit_could_split_into": {"rock-salt CaO": 0.875, "wurtzite ZnO": 0.125}, "the wurtzite phase's energy over the rock-salt one's, in meV per formula unit": {"r²SCAN+rVV10": 190.1, "PBEsol": 130.5, "LDA": 168.5, "HSE06": 104.7, "methods_agree_on_the_sign": "yes"}, "its energy over the compounds into which it could split, in meV per formula unit": {"r²SCAN+rVV10": 80.7, "PBEsol": 79.0, "LDA": 80.9, "HSE06": 91.9, "methods_agree_on_the_sign": "yes"}, "changes": {"from": "rock-salt CaO, stress-free", "the wurtzite phase's energy over the rock-salt one's, in meV per formula unit": {"r²SCAN+rVV10": -51.3, "PBEsol": -49.2, "LDA": -53.5, "HSE06": -56.0, "methods_agree_on_the_sign": "yes"}}, "each_phase_in_r²SCAN+rVV10": {"rock-salt": {"space_group": "Fmm2", "a_b_c_A": [4.715, 4.716, 4.716], "volume_per_formula_unit_A3": 26.21, "mean_bond_A_and_coordination": {"Zn": [2.281, 5.9], "Ca": [2.366, 6.0]}, "framework's_bonds": {"ideal": 96, "lost": 0, "new": 0}, "largest_shift_from_an_ideal_site_A": 0.13, "HSE06_gap_eV": 5.27}, "wurtzite": {"space_group": "Pm", "a_b_c_A": [3.892, 3.879, 4.756], "volume_per_formula_unit_A3": 31.06, "mean_bond_A_and_coordination": {"Ca": [2.304, 4.9], "Zn": [2.071, 3.9]}, "framework's_bonds": {"ideal": 64, "lost": 0, "new": 15}, "largest_shift_from_an_ideal_site_A": 0.58, "HSE06_gap_eV": 4.36}, "rock-salt CaO": {"space_group": "Fm-3m", "a_b_c_A": [4.777, 4.777, 4.777], "volume_per_formula_unit_A3": 27.25, "mean_bond_A_and_coordination": {"Ca": [2.388, 6.0]}, "framework's_bonds": {"ideal": 48, "lost": 0, "new": 0}, "largest_shift_from_an_ideal_site_A": 0.0, "HSE06_gap_eV": 5.34}, "wurtzite ZnO": {"space_group": "P6_3mc", "a_b_c_A": [3.227, 3.229, 5.207], "volume_per_formula_unit_A3": 23.5, "mean_bond_A_and_coordination": {"Zn": [1.969, 4.0]}, "framework's_bonds": {"ideal": 16, "lost": 0, "new": 0}, "largest_shift_from_an_ideal_site_A": 0.03, "HSE06_gap_eV": 2.57}}, "run_times": ["a search with the learned potential PET-MAD, 4 runs (8 to 32 atoms): 34 to 92 s each on 16 vCPUs (AMD EPYC, Intel Xeon).", "PBEsol relaxation in VASP, 5 runs (32 atoms): 124 to 651 s each on 32 vCPUs (AMD EPYC, Intel Xeon).", "PBEsol forces on displaced atoms in VASP, 5 runs (32 atoms): 812 to 1,224 s each on 32 vCPUs (AMD EPYC, Intel Xeon).", "r²SCAN+rVV10 relaxation in VASP, 4 runs (32 atoms): 438 to 1,893 s each on 32 vCPUs (AMD EPYC, Intel Xeon).", "PBEsol permittivity and Born charges by perturbation theory in VASP, 2 runs (32 atoms): 1,126 to 2,247 s each on 32 vCPUs (AMD EPYC, Intel Xeon).", "r²SCAN+rVV10 forces on displaced atoms in VASP, 7 runs (32 atoms): 517 to 873 s each on 32 vCPUs (AMD EPYC, Intel Xeon).", "r²SCAN+rVV10 forces on a crystal that slides across the grid in VASP, 2 runs (32 atoms): 426 to 1,336 s each on 16 vCPUs (Intel Xeon).", "LDA relaxation in VASP, 3 runs (32 atoms): 85 to 452 s each on 32 vCPUs (AMD EPYC, Intel Xeon).", "LDA forces on displaced atoms in VASP (32 atoms): 1,428 s on 32 vCPUs (AMD EPYC).", "r²SCAN+rVV10 relaxation under constant forces in VASP, 2 runs (32 atoms): 1,302 to 2,290 s each on 32 vCPUs (Intel Xeon).", "r²SCAN+rVV10 levels on a fine mesh in VASP (32 atoms): 527 s on 32 vCPUs (AMD EPYC).", "PBEsol relaxation under constant forces in VASP (32 atoms): 416 s on 32 vCPUs (Intel Xeon).", "PBEsol levels on a fine mesh in VASP, 3 runs (32 atoms): 212 to 336 s each on 32 vCPUs (AMD EPYC, Intel Xeon).", "LDA permittivity and Born charges by perturbation theory in VASP (32 atoms): 1,109 s on 32 vCPUs (AMD EPYC).", "LDA relaxation under constant forces in VASP (32 atoms): 302 s on 32 vCPUs (Intel Xeon).", "LDA levels on a fine mesh in VASP (32 atoms): 252 s on 32 vCPUs (AMD EPYC).", "HSE06 single point in VASP, 4 runs (8 to 32 atoms): 93 to 1,770 s each on 32 vCPUs (AMD EPYC, Intel Xeon).", "dielectric-dependent hybrid single point in VASP (32 atoms): 1,600 s on 32 vCPUs (AMD EPYC).", "PBEsol relaxation in VASP, 4 runs (8 to 16 atoms): 9 to 160 s each on 16 vCPUs (AMD EPYC).", "PBEsol forces on displaced atoms in VASP (16 atoms): 248 s on 16 vCPUs (AMD EPYC).", "r²SCAN+rVV10 relaxation in VASP, 2 runs (8 to 16 atoms): 81 to 951 s each on 16 vCPUs (AMD EPYC, Intel Xeon).", "PBEsol permittivity and Born charges by perturbation theory in VASP (16 atoms): 528 s on 16 vCPUs (AMD EPYC).", "r²SCAN+rVV10 forces on displaced atoms in VASP (16 atoms): 694 s on 16 vCPUs (AMD EPYC).", "LDA relaxation in VASP, 2 runs (8 to 16 atoms): 22 to 184 s each on 16 vCPUs (AMD EPYC).", "LDA forces on displaced atoms in VASP (16 atoms): 131 s on 16 vCPUs (AMD EPYC).", "PBEsol levels on a fine mesh in VASP, 2 runs (8 to 16 atoms): 85 to 185 s each on 16 vCPUs (AMD EPYC)."]}